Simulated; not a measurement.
{"material": "amorphous SiO₂/largely crystalline HfO₂ with an oxide layer of 50% Al and 50% Dy, at 3.6×10¹⁴ cations/cm²", "family": "thinner and thicker dipole layers between amorphous silica and largely crystalline hafnia", "design": {"dopant": "Al", "codopant": "Dy", "share": 50, "cations": 4}, "added_cations_1e14_per_cm2": {"Al": 1.81, "Dy": 1.81}, "method": "Learned potentials made this structure. NEP89 quenched the two films, and PET-MAD relaxed them, and then, with every mass set to 25 u, melted the middle of the stack at 5000 K, held it at 3200 K for 4.5 ps, cooled it to 1400 K in 9 ps and then to 100 K, and relaxed it. r²SCAN in our DFT code at 500 eV (PAW, Γ point, dipole correction) then relaxed it for up to 12 steps, towards 0.12 eV/Å. Atoms tagged 0 stayed where the potentials put them, and those tagged 2 moved as one body. The undoped stacks' and crystalline oxides' values were calculated beforehand in our DFT code, with the same PAW files. A threshold shift is the vacuum step of a blank, which is the same stack with a layer of HfO₂, less this stack's. The learned potential is poor for open 4f shells, so it melted Y in place of Dy, and only the DFT relaxation tells the two apart. There Dy is trivalent, with its 4f electrons held in the core, so their levels are left out of the gap. The blank's layer has as many cations as this one. What HSE06 adds to the blank is taken from a blank with eight. No cell was tested for whether bonds still join the silica to the hafnia.", "check_against_measurements": "At this dose the method failed its check. With La, Al and Y, mean shifts from the blank were 0.165 V off, where predicting no shift gives 0.166, though the three came out in the measured order. From the stack with no layer, which wasn't the check's zero, they were 0.05 V off. The measured values were interpolated or scaled from other doses, and the other elements and quantities are unchecked at this one. Measured with Al alone, in other stacks: +40 mV for each 10¹⁴/cm² (Suarez-Segovia et al., IEEE Electron Device Letters), and +0.12 V for 0.56 nm of its oxide (Zheng et al., IEEE Transactions on Electron Devices, 2022). Measured with Dy alone, in other stacks: about −0.25 V from a 1 nm cap, of which an unknown share reached the interface (Van Elshocht et al., Journal of Vacuum Science and Technology B 27, 209, 2009).", "limits": "There is no silicon channel, gate metal or fixed charge, and the layer was put at the interface by hand. The potentials have no explicit long-range electrostatics. PET-MAD's energies favour large dipoles more than r²SCAN's do, so it probably exaggerates differences between layers. The slab's free faces can set its gap. The melt's height is fixed by an assumed volume for each oxide, which the added thickness mostly repeats.", "note": "This is one small glass. Its step scatters from glass to glass by 0.6 to 1.2 V, depending on the layer, so only the mean of many is a prediction. A state's shares are as our DFT code divides it among the atoms, and another division would give other shares.", "caution": "Some of these results are doubtful; see the notes after them.", "zero_of_the_shifts": "The blank only adds HfO₂ to HfO₂, which should shift nothing, yet its vacuum step lies 0.21 ± 0.05 V from that of the stack with no layer, for an unknown cause. So the zero of these shifts is unsure by about that much, and those from the blank were mostly more negative than the measured ones. This layer's mean shift is negative from the blank and positive from the stack with no layer, so the calculation doesn't show which way it moves a threshold.", "threshold_shift_of_all_cells_V": {"mean": -0.112, "standard_error": 0.088, "cells": 124, "mean_from_the_stack_with_no_layer": 0.103}, "r2SCAN": {"vacuum_step_hafnia_less_silica_eV": -1.911, "slab_gap_eV": 4.292, "highest_filled_state_shares": {"O": 0.95, "Si": 0.02, "Hf": 0.02, "Al": 0.0, "Dy": 0.01}, "lowest_empty_state_shares": {"O": 0.39, "Si": 0.0, "Hf": 0.6, "Al": 0.01, "Dy": 0.0}, "threshold_shift_V": -0.406, "largest_force_left_eV_per_angstrom": 0.058, "dopants": {"Al": {"effective_coordination_number": 4.03, "oxygen_bond_angstrom": 1.812, "share_of_its_oxygens_on_Si": 0.12, "share_of_its_oxygens_on_Hf": 1.0}, "Dy": {"effective_coordination_number": 5.45, "oxygen_bond_angstrom": 2.287, "share_of_its_oxygens_on_Si": 0.6, "share_of_its_oxygens_on_Hf": 0.6}}, "Si_O_Si_bridges": 41, "oxygens_on_one_Si": 14, "O_O_bonds": 0}, "structure_from_the_learned_potentials": {"cell_angstrom": [10.5, 10.5, 28.0], "elements": "O O Si O Si O O O O O Si Si O O O O O O O Si O O Si O O O O O Si O O O O Si O Si O Si O O Si O O O Si O O O Si O Si Si Si Si Si O O O O O O O O O Si Si Si Si O Si O Si Hf O O O Hf Hf O O O O O O Hf Hf O O O O O O O O O O O O O O O Hf Hf O O Hf Hf O O Hf Hf O O O Hf O O Hf Hf Hf O Hf O O O O O Hf O O Hf Hf O Hf O O O O Hf Hf O O Hf Hf O O Al O Dy O Al O O Dy", "tags": "0001001101111000001110110011010100000101011001001011111111001111100000001122122121212221211112212222221121111222212211221121211222112111121211121111111111", "positions_angstrom": [[3.497, 2.172, 6.384], [4.709, 10.22, 8.711], [0.591, 2.062, 8.746], [7.382, 2.55, 9.464], [2.102, 1.363, 6.394], [1.678, 7.81, 5.286], [0.961, 2.132, 10.279], [4.679, 5.328, 13.096], [9.574, 1.588, 8.402], [8.707, 0.622, 10.658], [6.026, 3.397, 9.328], [10.48, 5.659, 11.904], [5.388, 3.827, 10.756], [1.025, 2.388, 5.729], [9.637, 4.157, 6.477], [4.038, 8.484, 5.938], [7.383, 0.137, 8.353], [5.687, 0.768, 6.544], [4.586, 8.675, 10.702], [5.326, 5.239, 11.585], [10.272, 5.902, 10.306], [10.448, 8.305, 9.019], [4.41, 10.254, 10.321], [9.292, 6.541, 12.593], [1.365, 6.654, 7.667], [8.922, 6.267, 8.098], [8.242, 7.569, 10.424], [2.312, 7.736, 9.935], [2.509, 8.99, 6.044], [8.953, 9.731, 12.897], [2.26, 10.498, 5.519], [2.918, 0.309, 10.584], [4.19, 7.248, 8.315], [8.236, 1.189, 9.221], [9.948, 6.637, 5.751], [6.011, 10.142, 7.685], [7.526, 5.428, 6.057], [3.901, 7.447, 9.898], [5.747, 3.474, 6.459], [5.337, 7.412, 15.526], [4.978, 2.168, 6.998], [1.489, 6.133, 12.288], [10.3, 4.168, 12.496], [4.911, 2.234, 8.642], [9.001, 5.64, 6.606], [7.1, 7.666, 13.194], [5.216, 6.1, 6.419], [1.629, 1.094, 7.942], [9.485, 3.306, 13.642], [0.963, 3.523, 8.106], [9.041, 6.845, 17.006], [9.453, 7.029, 9.435], [5.311, 0.691, 12.972], [1.741, 1.165, 11.311], [7.871, 7.018, 11.935], [4.324, 6.134, 10.689], [6.881, 5.702, 11.687], [5.248, 2.228, 13.484], [6.573, 4.87, 8.512], [2.074, 9.091, 7.597], [9.206, 1.862, 12.961], [5.443, 0.518, 11.351], [0.583, 0.227, 11.907], [3.82, 0.165, 13.499], [9.473, 0.49, 12.102], [6.244, 4.941, 6.905], [4.938, 7.596, 6.947], [1.471, 7.997, 8.592], [6.199, 8.6, 7.219], [1.042, 6.544, 6.068], [1.518, 5.007, 5.784], [0.704, 3.779, 6.504], [1.476, 8.089, 16.158], [6.112, 5.155, 16.827], [6.358, 6.48, 20.899], [9.858, 3.957, 20.709], [6.217, 3.939, 18.458], [8.108, 5.365, 21.191], [8.104, 9.244, 22.645], [8.014, 10.454, 19.09], [6.358, 3.956, 20.707], [9.654, 2.137, 17.838], [2.858, 6.479, 20.9], [9.212, 0.522, 15.825], [4.607, 5.366, 21.191], [1.106, 0.117, 21.177], [8.111, 6.805, 22.711], [4.22, 10.088, 16.385], [9.857, 1.236, 20.891], [4.386, 10.41, 19.05], [5.079, 7.904, 18.694], [4.607, 5.257, 19.037], [8.267, 7.112, 15.602], [4.605, 9.245, 22.648], [4.608, 6.804, 22.714], [2.921, 7.931, 14.493], [6.355, 9.208, 20.695], [4.606, 3.991, 22.66], [9.858, 6.482, 20.889], [4.605, 1.549, 22.705], [9.858, 9.211, 20.693], [6.358, 7.954, 22.281], [3.315, 2.354, 14.021], [8.041, 4.587, 19.034], [2.858, 9.206, 20.694], [4.708, 6.536, 17.221], [9.924, 4.028, 18.501], [7.023, 9.696, 16.837], [6.672, 2.342, 17.438], [1.106, 5.365, 21.19], [9.858, 7.953, 22.276], [1.108, 3.991, 22.662], [1.107, 1.548, 22.708], [3.107, 5.484, 16.893], [2.858, 7.954, 22.282], [2.857, 1.232, 20.889], [6.191, 10.186, 13.925], [3.515, 1.056, 17.554], [9.858, 2.698, 22.289], [6.357, 2.698, 22.287], [1.258, 3.541, 17.191], [0.586, 1.287, 16.372], [8.106, 3.991, 22.663], [1.123, 9.939, 15.739], [2.856, 3.955, 20.706], [10.266, 7.881, 17.081], [2.312, 2.188, 12.406], [4.606, 0.116, 21.175], [1.103, 6.804, 22.711], [6.357, 1.232, 20.893], [8.023, 0.961, 17.362], [2.77, 4.308, 18.456], [8.107, 1.549, 22.709], [4.532, 9.162, 14.792], [2.72, 8.066, 17.713], [1.05, 5.13, 19.147], [1.664, 0.808, 18.093], [1.106, 9.244, 22.647], [2.72, 6.047, 13.752], [8.107, 0.119, 21.176], [4.151, 2.833, 18.211], [8.021, 7.254, 18.234], [6.913, 8.8, 18.606], [2.857, 2.698, 22.285], [0.067, 3.088, 14.926], [2.574, 4.176, 14.535], [3.58, 8.827, 19.004], [2.614, 1.706, 15.757], [6.891, 5.748, 14.579], [9.609, 5.312, 17.008], [1.097, 4.428, 15.635], [1.158, 6.161, 15.164], [8.196, 4.098, 14.174], [8.098, 9.215, 14.701]]}, "structure_after_r2SCAN": {"cell_angstrom": [10.5, 10.5, 28.0], "elements": "O O Si O Si O O O O O Si Si O O O O O O O Si O O Si O O O O O Si O O O O Si O Si O Si O O Si O O O Si O O O Si O Si Si Si Si Si O O O O O O O O O Si Si Si Si O Si O Si Hf O O O Hf Hf O O O O O O Hf Hf O O O O O O O O O O O O O O O Hf Hf O O Hf Hf O O Hf Hf O O O Hf O O Hf Hf Hf O Hf O O O O O Hf O O Hf Hf O Hf O O O O Hf Hf O O Hf Hf O O Al O Dy O Al O O Dy", "tags": "0001001101111000001110110011010100000101011001001011111111001111100000001122122121212221211112212222221121111222212211221121211222112111121211121111111111", "positions_angstrom": [[3.497, 2.172, 6.384], [4.709, 10.22, 8.711], [0.591, 2.062, 8.746], [7.396, 2.552, 9.472], [2.102, 1.363, 6.394], [1.678, 7.81, 5.286], [1.004, 2.108, 10.273], [4.774, 5.157, 13.032], [9.574, 1.588, 8.402], [8.682, 0.536, 10.619], [6.034, 3.376, 9.291], [10.461, 5.513, 11.816], [5.354, 3.778, 10.699], [1.025, 2.388, 5.729], [9.637, 4.157, 6.477], [4.038, 8.484, 5.938], [7.383, 0.137, 8.353], [5.687, 0.768, 6.544], [4.624, 8.644, 10.701], [5.357, 5.177, 11.508], [10.26, 5.85, 10.24], [10.448, 8.305, 9.019], [4.486, 10.229, 10.318], [9.277, 6.393, 12.544], [1.365, 6.654, 7.667], [8.922, 6.267, 8.098], [8.248, 7.541, 10.397], [2.318, 7.735, 9.934], [2.509, 8.99, 6.044], [9.087, 9.447, 12.712], [2.26, 10.498, 5.519], [3.01, 0.305, 10.553], [4.19, 7.248, 8.315], [8.236, 1.189, 9.221], [9.948, 6.637, 5.751], [6.011, 10.142, 7.685], [7.526, 5.428, 6.057], [3.902, 7.439, 9.895], [5.747, 3.474, 6.459], [5.398, 7.068, 15.344], [4.978, 2.168, 6.998], [1.486, 5.934, 12.171], [10.262, 3.996, 12.325], [4.911, 2.234, 8.642], [9.001, 5.64, 6.606], [7.062, 7.556, 13.122], [5.216, 6.1, 6.419], [1.629, 1.094, 7.942], [9.575, 3.083, 13.515], [0.963, 3.523, 8.106], [9.244, 6.584, 16.707], [9.465, 7.02, 9.417], [5.531, 0.584, 12.904], [1.758, 1.052, 11.238], [7.882, 6.945, 11.874], [4.317, 6.128, 10.715], [6.921, 5.607, 11.597], [5.41, 2.122, 13.41], [6.573, 4.87, 8.512], [2.074, 9.091, 7.597], [9.375, 1.601, 12.897], [5.6, 0.466, 11.267], [0.626, -0.004, 11.641], [4.051, -0.003, 13.374], [9.546, 0.265, 11.971], [6.244, 4.941, 6.905], [4.938, 7.596, 6.947], [1.471, 7.997, 8.592], [6.199, 8.6, 7.219], [1.042, 6.544, 6.068], [1.518, 5.007, 5.784], [0.704, 3.779, 6.504], [1.668, 7.969, 15.87], [6.215, 4.804, 16.572], [6.553, 6.104, 20.649], [10.053, 3.581, 20.46], [6.383, 3.597, 18.192], [8.303, 4.989, 20.942], [8.298, 8.868, 22.395], [8.208, 10.075, 18.849], [6.553, 3.58, 20.458], [9.805, 1.834, 17.658], [3.052, 6.104, 20.651], [9.384, 0.261, 15.618], [4.802, 4.99, 20.941], [1.301, -0.259, 20.927], [8.306, 6.429, 22.462], [4.352, 9.714, 16.125], [10.052, 0.861, 20.641], [4.578, 10.043, 18.804], [5.242, 7.542, 18.447], [4.77, 4.887, 18.8], [8.347, 6.747, 15.374], [4.8, 8.869, 22.399], [4.802, 6.428, 22.464], [3.08, 7.772, 14.212], [6.55, 8.832, 20.446], [4.8, 3.615, 22.41], [10.052, 6.107, 20.64], [4.8, 1.173, 22.456], [10.053, 8.835, 20.444], [6.553, 7.579, 22.032], [3.459, 2.2, 13.899], [8.214, 4.285, 18.746], [3.052, 8.83, 20.445], [4.796, 6.178, 17.004], [10.098, 3.73, 18.269], [7.185, 9.365, 16.605], [6.842, 1.994, 17.208], [1.301, 4.989, 20.94], [10.053, 7.577, 22.026], [1.303, 3.615, 22.412], [1.302, 1.173, 22.458], [3.193, 5.124, 16.711], [3.052, 7.578, 22.032], [3.051, 0.856, 20.64], [6.448, 10.083, 13.816], [3.691, 0.692, 17.311], [10.052, 2.323, 22.039], [6.552, 2.322, 22.038], [1.385, 3.214, 16.981], [0.742, 1.104, 16.164], [8.301, 3.615, 22.414], [1.316, 9.808, 15.457], [3.05, 3.58, 20.456], [10.34, 7.766, 16.605], [2.239, 1.955, 12.465], [4.8, -0.26, 20.926], [1.297, 6.428, 22.462], [6.552, 0.856, 20.643], [8.206, 0.632, 17.152], [2.945, 3.899, 18.237], [8.302, 1.173, 22.46], [4.805, 8.873, 14.517], [2.831, 7.77, 17.483], [1.245, 4.77, 18.924], [1.842, 0.53, 17.885], [1.301, 8.868, 22.398], [2.797, 5.866, 13.56], [8.302, -0.257, 20.926], [4.352, 2.456, 17.989], [8.276, 6.949, 17.997], [7.089, 8.446, 18.351], [3.052, 2.322, 22.036], [0.181, 2.935, 14.774], [2.659, 4.0, 14.374], [3.753, 8.476, 18.754], [2.822, 1.495, 15.603], [6.927, 5.437, 14.385], [9.952, 5.096, 16.766], [1.196, 4.288, 15.517], [1.323, 6.018, 14.994], [8.253, 3.8, 14.052], [8.331, 8.928, 14.566]]}, "notes_on_the_results": {"known_limit": "Where our DFT code holds a lanthanide's 4f shell in the core, it uses pslibrary's PAW files with an added f projector. That projector was set by agreement with VASP, so a repeat in VASP isn't wholly independent. "}, "run_times": ["melt and quench of 2 cells with the learned potential PET-MAD, 64 runs (154 atoms): 1,965 to 4,939 s each on 4 vCPUs (AMD EPYC, Intel Xeon).", "r²SCAN relaxation in our DFT code, 126 runs (154 atoms): 100 to 594 s each on 16 vCPUs (AMD EPYC, Intel Xeon).", "HSE06 single point in our DFT code, 4 runs (154 atoms): 413 to 609 s each on 16 vCPUs (AMD EPYC)."]}